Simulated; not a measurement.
{"formula": "RbGa3I4", "space_group": "Cmmm", "property": "orbital make-up of the electronic states", "method": {"name": "r²SCAN+rVV10, with Löwdin's projections of the states", "program": "our DFT code", "known_error": "In our tests on 61 crystals, our DFT code and VASP agreed within 0.05 eV on a centre and 1 point on a share nine times in ten, but another choice of orbitals often changes a share by 10 to 60% of itself, and typically moves a centre by 0.1 eV, or by 0.3 for an early metal's d and 0.7 for a metal's p."}, "notes": ["Our DFT code projects the states on free atoms' orbitals, made orthogonal by Löwdin's method, and our own script averages over energy, so counts and shares are approximate.", "A shell's centre is the mean energy of the middle 80% of its filled states, over all its element's atoms, and its marks are the means around their 10% and 90% points. Its count includes its share of the bonds, so a formally empty shell has one too.", "Energies are from the valence-band top, and states are counted down to −17 eV. A shell may have gaps between its marks, so its centre is a mean and needn't be a level. Weight in a distant band can pull a mark far out, and the centre too.", "The shares of the highest filled and the lowest empty state are means over any states that are degenerate with them. Those within 0.3 eV can differ, since a flatter band nearby can outweigh that state.", "The rest of the states lies in shells that aren't named, such as most elements' outer s, or in no orbital, as between the atoms. Most metals' empty p shells aren't projected on, so their neighbours' counts and shares take in part of that weight.", "These states are calculated without spin–orbit coupling, which would split I 5p and Rb 4p.", "The remaining notes are on the crystal's structure and ground state.", "The gap of a halide in r²SCAN+rVV10 is typically 25 to 35% too narrow, by our tests."], "structure": {"cell": {"a": 9.576, "b": 13.458, "c": 4.731}, "sites": [["Rb", "2a", 0, 0, 0], ["Ga", "2b", 0.5, 0, 0], ["Ga", "4f", 0.25, 0.25, 0.5], ["I", "4h", 0.2697, 0, 0.5], ["I", "4i", 0, 0.2595, 0]], "relaxed_in": "r²SCAN+rVV10", "starting_structure": "a calculated one from the Alexandria database"}, "values": {"filled_shells": {"Rb 4p": {"electrons_per_atom": 6.0, "centre_eV": -10.65, "lower_mark_eV": -10.8, "upper_mark_eV": -10.6}, "Ga 4s": {"electrons_per_atom": 2.0, "centre_eV": -3.73, "lower_mark_eV": -5.2, "upper_mark_eV": -0.4}, "Ga 4p": {"electrons_per_atom": 1.0, "centre_eV": null, "lower_mark_eV": null, "upper_mark_eV": -1.6}, "I 5p": {"electrons_per_atom": 5.3, "centre_eV": -2.12, "lower_mark_eV": -4.0, "upper_mark_eV": -0.9}}, "shares_within_0.3_eV_of_the_valence_band_top_percent": {"I 5p": 58, "Ga 4s": 37, "Ga 4p": 2, "the rest": 2}, "shares_within_0.3_eV_of_the_conduction_band_bottom_percent": {"Ga 4p": 83, "I 5p": 3, "the rest": 14}, "shares_of_the_highest_filled_state_percent": {"I 5p": 59, "Ga 4s": 40, "the rest": 1}, "shares_of_the_lowest_empty_state_percent": {"Ga 4p": 85, "the rest": 15}}, "ground_state": {"method": "r²SCAN+rVV10", "program": "our DFT code", "energy_above_hull_meV_per_atom": 158, "magnetic_order": "none"}, "notes_on_the_results": {"notes": ["Part of Ga 4p lies far down, among the s bands, which pull its lower mark down to −12.4 eV, and can pull its centre too, which comes out at −3.66 eV, so neither is given as a value.", "The highest energy at which Rb 4p holds most of the states is −10.52 eV, and the next band begins 4.95 eV above that."]}, "run_times": {"this_property": ["Our DFT code, r²SCAN+rVV10 single point with density of states (8 atoms, 96 k-points, 588-point k-mesh for the density of states): 25 s on 16 vCPUs (Intel Xeon)."]}}